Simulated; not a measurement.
{"material": "NiAl(110) on MoSi₂(101) (molybdenum disilicide structure)", "family": "metal films on silicides and a germanide", "design": {"metal": "NiAl(110)", "substrate": "MoSi2(101)"}, "interface": "NiAl(110) on MoSi₂(101) (molybdenum disilicide structure)", "metal_structure": "caesium chloride", "model": "A clean film on a clean face, at 0 K. It is strained to a common cell with at least six of its atoms to a layer, and never to a smaller one or a multiple of that, even where the two lattices match, so it usually meets the face at many different sites. The work of adhesion is the work to part them, or twice the metal's surface energy if that is less. The contact angle follows from it by the Young–Dupré equation.", "method": "r²SCAN+rVV10 with PAW at 450 eV, in the DFT code. The learned potential PET-MAD searched for the face's reconstruction and the film's placing, and DFT relaxed the lowest that it found, with the ceramic's lower half held and the film's outer layers rigid. There is no dipole correction. Each material's crystal and surface energy, and an insulator's band edges, were calculated once beforehand, and aren't among this design's timed runs.", "check_against_measurements": {"summary": "No measurement of wetting was found for these crystals, so the values are unchecked. On insulating oxides and halides, the same method's changes were 0.73 J/m² off, against 0.84 for predicting none.", "properties": {}}, "warnings": ["The film is perfectly ordered, and none of its elements is let gather at a face. Its contact angle is only formal."], "work_of_adhesion_J_per_m2": 3.56, "work_to_part_J_per_m2": 3.56, "work_to_part_before_sides_relax_J_per_m2": 3.81, "work_to_part_by_PET_MAD_J_per_m2": 3.01, "given_back_as_sides_relax_J_per_m2": {"film": 0.17, "ceramic": 0.07}, "contact_angle_degrees": 38, "metal_surface_energy_J_per_m2": 2.0, "ceramic_surface_energy_mean_of_both_faces_J_per_m2": 2.61, "first_layer_above_highest_ceramic_atom_angstrom": 1.76, "first_layer_to_nearest_ceramic_atom": {"Al–Si": {"least_angstrom": 2.44, "mean_angstrom": 2.59, "film_atoms": 8, "film_atoms_near_the_least": 7, "near_means_within_angstrom": 0.35}, "Al–Mo": {"least_angstrom": 2.85, "mean_angstrom": 2.88, "film_atoms": 8, "film_atoms_near_the_least": 8, "near_means_within_angstrom": 0.35}, "Ni–Si": {"least_angstrom": 2.17, "mean_angstrom": 2.25, "film_atoms": 8, "film_atoms_near_the_least": 8, "near_means_within_angstrom": 0.35}, "Ni–Mo": {"least_angstrom": 2.93, "mean_angstrom": 3.08, "film_atoms": 8, "film_atoms_near_the_least": 8, "near_means_within_angstrom": 0.35}}, "in_the_top_angstrom_of_a_cell_of_the_bare_face": "1 Si and 1 Mo", "area_angstrom2": 94.4, "film_principal_strains": [0.0444, -0.021], "angle_as_laid_between_film_shortest_in_plane_bond_and_face_shortest_repeat_degrees": 56.5, "k_mesh": [3, 2, 1], "crystals": ["MoSi₂ is indexed in I4/mmm, with a = 3.197 Å, c = 7.811 Å, as DFT relaxed it. It started from the Crystallography Open Database's entry 1010282, which PET-MAD relaxed first.", "NiAl is indexed in Pm-3m, with a = 2.857 Å, as DFT relaxed it. It started from the Crystallography Open Database's entry 9008802, which PET-MAD relaxed first."], "structure_relaxed_by_PET_MAD": {"cell_angstrom": [[-7.893, 2.989, 0.0], [-7.909, -8.968, 0.0], [0.0, 0.0, 26.482]], "elements": ["Si", "Si", "Si", "Si", "Si", "Si", "Si", "Mo", "Mo", "Mo", "Mo", "Mo", "Mo", "Mo", "Si", "Si", "Si", "Si", "Si", "Si", "Si", "Si", "Si", "Si", "Si", "Si", "Si", "Si", "Mo", "Mo", "Mo", "Mo", "Mo", "Mo", "Mo", "Si", "Si", "Si", "Si", "Si", "Si", "Si", "Si", "Si", "Si", "Si", "Si", "Si", "Si", "Mo", "Mo", "Mo", "Mo", "Mo", "Mo", "Mo", "Si", "Si", "Si", "Si", "Si", "Si", "Si", "Al", "Al", "Al", "Al", "Al", "Al", "Al", "Al", "Ni", "Ni", "Ni", "Ni", "Ni", "Ni", "Ni", "Ni", "Al", "Al", "Al", "Al", "Al", "Al", "Al", "Al", "Ni", "Ni", "Ni", "Ni", "Ni", "Ni", "Ni", "Ni", "Al", "Al", "Al", "Al", "Al", "Al", "Al", "Al", "Ni", "Ni", "Ni", "Ni", "Ni", "Ni", "Ni", "Ni", "Al", "Al", "Al", "Al", "Al", "Al", "Al", "Al", "Ni", "Ni", "Ni", "Ni", "Ni", "Ni", "Ni", "Ni"], "positions_angstrom": [[-10.069, -4.731, 5.5], [-14.582, -4.731, 5.5], [-8.937, -1.742, 5.5], [-5.556, -4.731, 5.5], [-11.201, -7.721, 5.5], [-7.804, 1.248, 5.5], [-4.424, -1.742, 5.5], [-7.851, -3.863, 6.389], [-12.364, -3.863, 6.389], [-6.719, -0.874, 6.389], [-11.231, -0.874, 6.389], [-8.983, -6.853, 6.389], [-5.586, 2.116, 6.389], [-2.206, -0.874, 6.389], [-6.771, -5.981, 7.295], [-11.284, -5.981, 7.295], [-5.639, -2.992, 7.295], [-10.152, -2.992, 7.295], [-7.887, 2.987, 7.295], [-4.507, -0.002, 7.295], [-9.02, -0.002, 7.295], [-9.02, -5.129, 8.276], [-13.532, -5.129, 8.276], [-7.888, -2.14, 8.276], [-12.4, -2.14, 8.276], [-10.152, -8.119, 8.276], [-6.755, 0.85, 8.276], [-3.375, -2.14, 8.276], [-6.761, -4.276, 9.281], [-11.273, -4.276, 9.281], [-5.628, -1.287, 9.281], [-10.141, -1.287, 9.281], [-7.893, -7.266, 9.281], [-4.496, 1.703, 9.281], [-9.009, 1.703, 9.281], [-9.037, -3.429, 10.296], [-13.54, -3.403, 10.297], [-7.904, -0.434, 10.293], [-4.512, -3.412, 10.283], [-10.161, -6.414, 10.284], [-6.765, 2.572, 10.294], [-3.376, -0.431, 10.271], [-7.873, -5.583, 11.237], [-12.374, -5.53, 11.222], [-6.754, -2.605, 11.22], [-11.24, -2.562, 11.238], [-1.085, 0.405, 11.238], [-5.604, 0.416, 11.199], [-10.106, 0.415, 11.238], [-10.169, -4.73, 12.23], [-6.755, -7.68, 12.233], [-9.013, -1.729, 12.232], [-5.635, -4.668, 12.229], [-3.392, 1.266, 12.214], [-7.874, 1.273, 12.23], [-4.514, -1.694, 12.214], [-7.964, -3.927, 13.074], [-12.406, -3.734, 13.085], [-6.768, -0.876, 12.954], [-3.405, -3.755, 13.103], [-9.106, -6.896, 13.102], [-5.622, 2.154, 12.958], [-2.31, -0.839, 13.112], [-9.651, -1.064, 14.93], [-13.577, 0.357, 14.656], [-14.555, -2.238, 14.83], [-10.584, -3.668, 14.844], [-15.579, -4.808, 14.927], [-19.462, -3.265, 14.668], [-16.589, -7.412, 14.949], [-20.481, -5.931, 14.611], [-11.2, 0.929, 14.871], [-7.269, -0.431, 15.03], [-16.073, 0.022, 15.055], [-12.211, -1.805, 14.914], [-17.011, -2.557, 14.926], [-13.22, -4.361, 15.049], [-18.055, -5.26, 14.872], [-14.217, -6.867, 15.031], [-11.64, -0.342, 16.918], [-15.54, 1.203, 17.016], [-16.539, -1.416, 16.982], [-12.616, -2.968, 16.977], [-17.548, -4.029, 16.923], [-13.603, -5.594, 17.014], [-18.559, -6.665, 16.899], [-14.576, -8.177, 17.004], [-9.184, 0.248, 16.926], [-13.078, 1.737, 16.793], [-14.072, -0.851, 16.855], [-10.162, -2.389, 16.912], [-15.084, -3.473, 16.909], [-11.143, -5.026, 16.86], [-16.099, -6.1, 16.926], [-20.006, -4.637, 16.797], [-9.61, -1.084, 18.962], [-13.557, 0.411, 18.962], [-14.547, -2.205, 18.962], [-10.601, -3.7, 18.962], [-15.538, -4.821, 18.962], [-19.485, -3.326, 18.962], [-16.529, -7.436, 18.962], [-20.475, -5.942, 18.962], [-11.088, 0.971, 18.962], [-7.142, -0.523, 18.962], [-16.025, -0.15, 18.962], [-12.079, -1.644, 18.962], [-17.016, -2.766, 18.962], [-13.07, -4.26, 18.962], [-18.007, -5.381, 18.962], [-14.06, -6.876, 18.962], [-11.584, -0.336, 20.982], [-15.53, 1.158, 20.982], [-16.521, -1.458, 20.982], [-12.574, -2.952, 20.982], [-17.512, -4.073, 20.982], [-13.565, -5.568, 20.982], [-18.502, -6.689, 20.982], [-14.556, -8.184, 20.982], [-9.115, 0.224, 20.982], [-13.061, 1.719, 20.982], [-14.052, -0.897, 20.982], [-10.106, -2.392, 20.982], [-15.043, -3.513, 20.982], [-11.096, -5.008, 20.982], [-16.034, -6.129, 20.982], [-19.98, -4.634, 20.982]]}, "structure_relaxed_by_DFT": {"cell_angstrom": [[-7.893, 2.989, 0.0], [-7.909, -8.968, 0.0], [0.0, 0.0, 26.482]], "elements": ["Si", "Si", "Si", "Si", "Si", "Si", "Si", "Mo", "Mo", "Mo", "Mo", "Mo", "Mo", "Mo", "Si", "Si", "Si", "Si", "Si", "Si", "Si", "Si", "Si", "Si", "Si", "Si", "Si", "Si", "Mo", "Mo", "Mo", "Mo", "Mo", "Mo", "Mo", "Si", "Si", "Si", "Si", "Si", "Si", "Si", "Si", "Si", "Si", "Si", "Si", "Si", "Si", "Mo", "Mo", "Mo", "Mo", "Mo", "Mo", "Mo", "Si", "Si", "Si", "Si", "Si", "Si", "Si", "Al", "Al", "Al", "Al", "Al", "Al", "Al", "Al", "Ni", "Ni", "Ni", "Ni", "Ni", "Ni", "Ni", "Ni", "Al", "Al", "Al", "Al", "Al", "Al", "Al", "Al", "Ni", "Ni", "Ni", "Ni", "Ni", "Ni", "Ni", "Ni", "Al", "Al", "Al", "Al", "Al", "Al", "Al", "Al", "Ni", "Ni", "Ni", "Ni", "Ni", "Ni", "Ni", "Ni", "Al", "Al", "Al", "Al", "Al", "Al", "Al", "Al", "Ni", "Ni", "Ni", "Ni", "Ni", "Ni", "Ni", "Ni"], "positions_angstrom": [[-10.069, -4.731, 5.5], [-14.582, -4.731, 5.5], [-8.937, -1.742, 5.5], [-5.556, -4.731, 5.5], [-11.201, -7.721, 5.5], [-7.804, 1.248, 5.5], [-4.424, -1.742, 5.5], [-7.851, -3.863, 6.389], [-12.364, -3.863, 6.389], [-6.719, -0.874, 6.389], [-11.231, -0.874, 6.389], [-8.983, -6.853, 6.389], [-5.586, 2.116, 6.389], [-2.206, -0.874, 6.389], [-6.771, -5.981, 7.295], [-11.284, -5.981, 7.295], [-5.639, -2.992, 7.295], [-10.152, -2.992, 7.295], [-7.887, 2.987, 7.295], [-4.507, -0.002, 7.295], [-9.02, -0.002, 7.295], [-9.02, -5.129, 8.276], [-13.532, -5.129, 8.276], [-7.888, -2.14, 8.276], [-12.4, -2.14, 8.276], [-10.152, -8.119, 8.276], [-6.755, 0.85, 8.276], [-3.375, -2.14, 8.276], [-6.761, -4.276, 9.281], [-11.273, -4.276, 9.281], [-5.628, -1.287, 9.281], [-10.141, -1.287, 9.281], [-7.893, -7.266, 9.281], [-4.496, 1.703, 9.281], [-9.009, 1.703, 9.281], [-9.037, -3.431, 10.285], [-13.539, -3.402, 10.284], [-7.902, -0.434, 10.281], [-4.512, -3.408, 10.27], [-10.165, -6.418, 10.271], [-6.764, 2.571, 10.282], [-3.379, -0.431, 10.262], [-7.888, -5.592, 11.236], [-12.387, -5.526, 11.219], [-6.768, -2.604, 11.216], [-11.246, -2.548, 11.238], [-1.091, 0.403, 11.245], [-5.619, 0.42, 11.193], [-10.111, 0.417, 11.245], [-10.19, -4.714, 12.206], [-6.776, -7.682, 12.222], [-9.027, -1.716, 12.222], [-5.662, -4.667, 12.207], [-3.418, 1.278, 12.2], [-7.889, 1.277, 12.224], [-4.541, -1.687, 12.201], [-7.987, -3.91, 13.037], [-12.438, -3.739, 13.045], [-6.786, -0.871, 12.924], [-3.447, -3.756, 13.088], [-9.139, -6.871, 13.086], [-5.642, 2.16, 12.932], [-2.346, -0.827, 13.095], [-9.705, -1.037, 14.915], [-13.597, 0.356, 14.655], [-14.598, -2.241, 14.797], [-10.622, -3.64, 14.813], [-15.635, -4.797, 14.908], [-19.478, -3.256, 14.667], [-16.65, -7.39, 14.934], [-20.501, -5.927, 14.616], [-11.238, 0.946, 14.847], [-7.331, -0.403, 14.969], [-16.114, 0.044, 14.998], [-12.257, -1.786, 14.891], [-17.054, -2.537, 14.9], [-13.263, -4.354, 14.992], [-18.095, -5.247, 14.848], [-14.281, -6.852, 14.975], [-11.651, -0.339, 16.872], [-15.544, 1.204, 16.953], [-16.545, -1.409, 16.926], [-12.625, -2.971, 16.921], [-17.558, -4.025, 16.875], [-13.606, -5.592, 16.952], [-18.571, -6.661, 16.855], [-14.58, -8.177, 16.941], [-9.184, 0.248, 16.902], [-13.095, 1.739, 16.741], [-14.086, -0.855, 16.805], [-10.167, -2.387, 16.876], [-15.09, -3.472, 16.87], [-11.151, -5.017, 16.812], [-16.098, -6.098, 16.9], [-20.02, -4.63, 16.746], [-9.592, -1.09, 18.906], [-13.538, 0.405, 18.906], [-14.529, -2.211, 18.906], [-10.582, -3.706, 18.906], [-15.52, -4.827, 18.906], [-19.466, -3.332, 18.906], [-16.51, -7.443, 18.906], [-20.457, -5.948, 18.906], [-11.07, 0.965, 18.906], [-7.123, -0.529, 18.906], [-16.007, -0.156, 18.906], [-12.06, -1.65, 18.906], [-16.997, -2.772, 18.906], [-13.051, -4.266, 18.906], [-17.988, -5.387, 18.906], [-14.042, -6.882, 18.906], [-11.565, -0.343, 20.926], [-15.511, 1.152, 20.926], [-16.502, -1.464, 20.926], [-12.556, -2.958, 20.926], [-17.493, -4.079, 20.926], [-13.546, -5.574, 20.926], [-18.484, -6.695, 20.926], [-14.537, -8.19, 20.926], [-9.096, 0.218, 20.926], [-13.043, 1.713, 20.926], [-14.033, -0.903, 20.926], [-10.087, -2.398, 20.926], [-15.024, -3.519, 20.926], [-11.078, -5.014, 20.926], [-16.015, -6.135, 20.926], [-19.961, -4.64, 20.926]]}, "run_times": ["search of a film's placings with PET-MAD (127 atoms): 118 s on 16 vCPUs (AMD EPYC).", "r²SCAN+rVV10 relaxation of a slab, 5 runs (63 to 127 atoms): 40 to 186 s each on 16 vCPUs (AMD EPYC, Intel Xeon)."]}